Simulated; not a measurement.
{"material": "amorphous SiO₂/largely crystalline HfO₂ with an oxide layer of 75% Ac and 25% Ga", "family": "dipole layers between amorphous silica and largely crystalline hafnia", "design": {"dopant": "Ac", "codopant": "Ga", "share": 25}, "added_cations_1e14_per_cm2": {"Ac": 5.44, "Ga": 1.81}, "method": "Learned potentials made this structure. NEP89 quenched the two films, and PET-MAD relaxed them, and then, with every mass set to 25 u, melted the middle of the stack at 5000 K, held it at 3200 K for 4.5 ps, cooled it to 1400 K in 9 ps and then to 100 K, and relaxed it. r²SCAN at 500 eV (PAW, Γ point, dipole correction) then relaxed it for up to 12 steps, towards 0.12 eV/Å. Atoms tagged 0 stayed where the potentials put them, and those tagged 2 moved as one body. The undoped stacks' and crystalline oxides' values were calculated beforehand in the DFT code, with the same PAW files. A threshold shift is the vacuum step of a blank, which is the same stack with a layer of HfO₂, less this stack's.", "check_against_measurements": "This method missed its check: for six elements, differences between mean shifts were 0.32 V off, where 0.25 was allowed and predicting no change gives 0.44. That supports a large change's direction, and not its size. The other quantities are unchecked. No measured shift was compared for Ac. No measured shift was compared for Ga.", "limits": "There is no silicon channel, gate metal or fixed charge, and the layer was put at the interface by hand. The potentials have no explicit long-range electrostatics. PET-MAD's energies favour large dipoles more than r²SCAN's do, so it probably exaggerates differences between layers. The slab's free faces can set its gap. The melt's height is fixed by an assumed volume for each oxide, which the added thickness mostly repeats.", "note": "This is one small glass. Its step scatters from glass to glass by 0.6 to 1.2 V, depending on the layer, so only the mean of many is a prediction. A state's shares are as the DFT code divides it among the atoms, and another division would give other shares.", "zero_of_the_shifts": "The blank only adds HfO₂ to HfO₂, which should shift nothing, yet its vacuum step lies 0.26 ± 0.05 V from that of the stack with no layer, for an unknown cause. So the zero of these shifts is unsure by about that much, and those from the blank were mostly more negative than the measured ones.", "threshold_shift_of_all_cells_V": {"mean": -0.491, "standard_error": 0.072, "cells": 126, "mean_from_the_stack_with_no_layer": -0.238}, "r2SCAN": {"vacuum_step_hafnia_less_silica_eV": -2.068, "slab_gap_eV": 2.707, "highest_filled_state_shares": {"O": 0.95, "Si": 0.04, "Hf": 0.0, "Ac": 0.02, "Ga": 0.0}, "lowest_empty_state_shares": {"O": 0.4, "Si": 0.0, "Hf": 0.57, "Ac": 0.03, "Ga": 0.0}, "threshold_shift_V": 0.48, "largest_force_left_eV_per_angstrom": 0.234, "dopants": {"Ac": {"effective_coordination_number": 5.02, "oxygen_bond_angstrom": 2.492, "share_of_its_oxygens_on_Si": 0.85, "share_of_its_oxygens_on_Hf": 0.22}, "Ga": {"effective_coordination_number": 4.52, "oxygen_bond_angstrom": 1.901, "share_of_its_oxygens_on_Si": 0.25, "share_of_its_oxygens_on_Hf": 0.75}}, "Si_O_Si_bridges": 37, "oxygens_on_one_Si": 22, "O_O_bonds": 0}, "structure_from_the_learned_potentials": {"cell_angstrom": [10.5, 10.5, 29.0], "elements": "O Si O O Si O O O O O O O Si Si O O Si Si O O Si O O O O O O Si Si O Si Si O Si Si Si O Si O O O Si Si O O O O O Si Si O O Si Si O O O O O O Si O O O O Si O O O O Si O O O O Hf O O Hf O O O O O O O Hf O O O O O O Hf O O O O Hf O O O Hf Hf O O Hf Hf O O O O O O O O Hf O Hf O Hf Hf O Hf O Hf O Hf O Hf Hf O Hf O O Hf O Hf Hf O O Hf O Hf O O O Ac O Ga Ac O O O O Ac Ac O Ga Ac O Ac O O", "tags": "11101010001001110000010010011111101100010101111100010010000101001011001012222211221111222121212211221211112221111112122212222121211121212221121111111111111111111111", "positions_angstrom": [[3.42, 8.62, 12.935], [9.924, 9.175, 11.229], [2.895, 6.077, 12.218], [10.174, 3.996, 5.038], [6.266, 6.237, 11.116], [6.128, 1.006, 5.516], [1.295, 2.667, 8.195], [4.032, 7.667, 8.139], [0.287, 7.834, 7.354], [8.171, 8.088, 7.704], [5.754, 1.401, 10.089], [9.475, 1.37, 5.429], [5.433, 10.312, 6.41], [2.624, 3.289, 8.792], [9.968, 8.493, 9.68], [7.158, 1.546, 12.664], [9.619, 8.668, 8.104], [2.504, 10.096, 6.672], [2.319, 4.42, 5.416], [2.261, 8.677, 5.87], [0.765, 8.012, 5.81], [6.915, 6.911, 9.78], [1.303, 0.606, 6.299], [10.314, 9.224, 5.199], [0.336, 10.472, 11.155], [5.412, 8.695, 6.093], [7.575, 3.194, 5.34], [3.885, 9.048, 14.47], [4.166, 1.018, 10.195], [7.475, 6.293, 12.221], [10.0, 7.794, 13.953], [7.2, 2.679, 13.756], [10.07, 4.183, 9.697], [4.936, 7.294, 6.835], [8.042, 5.598, 13.571], [3.534, 7.477, 11.812], [6.409, 2.52, 7.642], [6.594, 1.3, 8.703], [6.242, 6.45, 7.282], [5.16, 7.408, 11.528], [8.523, 5.543, 8.262], [1.768, 3.835, 14.882], [10.264, 0.127, 6.083], [8.07, 1.165, 9.235], [0.002, 8.056, 12.355], [3.514, 1.906, 9.046], [8.736, 8.658, 14.405], [3.794, 1.324, 11.698], [9.132, 2.937, 5.746], [0.816, 5.0, 5.67], [6.099, 10.469, 7.893], [2.751, 7.906, 10.395], [6.217, 2.586, 6.017], [9.75, 4.507, 8.136], [8.381, 9.402, 11.53], [9.269, 3.171, 7.351], [0.504, 5.069, 7.268], [4.152, 6.164, 5.959], [0.719, 6.55, 5.106], [4.306, 9.866, 9.983], [3.755, 4.588, 6.189], [7.159, 5.975, 14.848], [2.544, 9.824, 8.264], [3.454, 4.271, 7.753], [0.663, 2.818, 15.618], [7.463, 6.754, 8.275], [8.167, 3.975, 13.39], [5.588, 4.821, 11.078], [3.888, 0.28, 6.269], [4.923, 3.544, 5.691], [3.394, 8.765, 9.17], [9.679, 10.195, 7.546], [3.635, 7.82, 15.53], [2.7, 2.636, 21.942], [10.475, 2.628, 22.137], [4.105, 7.877, 22.432], [2.733, 0.879, 23.893], [7.984, 0.88, 23.893], [9.332, 2.429, 16.275], [9.583, 6.164, 13.726], [10.468, 6.124, 22.141], [7.978, 4.378, 23.908], [5.716, 3.241, 14.136], [8.837, 4.484, 20.159], [5.579, 4.286, 16.871], [3.463, 6.435, 18.046], [9.351, 4.374, 22.432], [2.728, 4.376, 23.903], [0.294, 0.873, 23.952], [1.862, 8.821, 17.719], [2.692, 6.122, 21.945], [4.315, 9.628, 18.375], [7.942, 6.122, 21.947], [7.103, 5.695, 16.778], [7.951, 2.638, 21.946], [10.475, 9.622, 22.133], [3.887, 7.783, 20.247], [9.066, 7.914, 20.288], [1.442, 2.627, 23.524], [7.981, 7.875, 23.898], [0.901, 6.17, 18.052], [5.54, 7.882, 23.962], [1.985, 7.086, 16.445], [10.014, 4.826, 18.356], [5.309, 1.295, 16.562], [4.034, 1.012, 20.313], [4.104, 4.378, 22.432], [6.693, 2.63, 23.529], [5.221, 9.627, 22.14], [7.766, 2.008, 15.147], [1.682, 0.795, 19.172], [6.05, 5.724, 18.897], [6.54, 8.144, 19.836], [3.832, 4.413, 20.21], [7.043, 0.136, 18.537], [0.29, 7.876, 23.957], [7.636, 6.426, 19.955], [5.544, 0.878, 23.955], [9.356, 7.873, 22.429], [5.537, 4.378, 23.961], [8.006, 9.561, 19.936], [4.11, 0.88, 22.428], [2.729, 7.875, 23.899], [6.688, 6.128, 23.532], [5.226, 2.631, 22.139], [8.163, 2.542, 19.802], [5.218, 6.13, 22.146], [2.453, 9.363, 19.661], [2.699, 9.626, 21.944], [4.99, 7.715, 18.454], [2.294, 6.124, 19.733], [3.753, 2.666, 18.247], [1.441, 9.623, 23.524], [1.214, 4.171, 19.594], [7.951, 9.626, 21.945], [2.497, 2.536, 19.827], [0.287, 4.374, 23.958], [9.361, 0.875, 22.427], [6.691, 9.627, 23.526], [9.014, 0.808, 20.334], [8.832, 4.456, 16.631], [1.437, 6.122, 23.528], [1.366, 7.823, 20.164], [5.152, 0.997, 18.527], [8.574, 6.292, 18.224], [6.309, 2.74, 19.188], [1.468, 3.93, 13.281], [1.55, 0.34, 16.54], [2.41, 3.988, 10.261], [4.994, 4.126, 18.723], [3.934, 3.646, 12.309], [9.597, 0.49, 16.514], [5.485, 9.43, 14.305], [6.448, 7.644, 17.017], [0.686, 7.873, 15.06], [10.266, 1.596, 9.577], [7.31, 9.827, 15.857], [9.501, 2.71, 18.311], [4.88, 2.9, 15.786], [6.288, 9.997, 11.983], [1.801, 5.258, 15.613], [0.706, 5.396, 11.527], [2.997, 10.297, 14.912], [3.205, 3.067, 15.031]]}, "structure_after_r2SCAN": {"cell_angstrom": [10.5, 10.5, 29.0], "elements": "O Si O O Si O O O O O O O Si Si O O Si Si O O Si O O O O O O Si Si O Si Si O Si Si Si O Si O O O Si Si O O O O O Si Si O O Si Si O O O O O O Si O O O O Si O O O O Si O O O O Hf O O Hf O O O O O O O Hf O O O O O O Hf O O O O Hf O O O Hf Hf O O Hf Hf O O O O O O O O Hf O Hf O Hf Hf O Hf O Hf O Hf O Hf Hf O Hf O O Hf O Hf Hf O O Hf O Hf O O O Ac O Ga Ac O O O O Ac Ac O Ga Ac O Ac O O", "tags": "11101010001001110000010010011111101100010101111100010010000101001011001012222211221111222121212211221211112221111112122212222121211121212221121111111111111111111111", "positions_angstrom": [[3.448, 8.573, 13.028], [10.04, 9.225, 11.14], [2.992, 6.095, 12.19], [10.174, 3.996, 5.038], [6.29, 6.271, 11.073], [6.128, 1.006, 5.516], [1.272, 2.67, 8.123], [4.032, 7.667, 8.139], [0.287, 7.834, 7.354], [8.171, 8.088, 7.704], [5.731, 1.46, 10.079], [9.475, 1.37, 5.429], [5.433, 10.312, 6.41], [2.595, 3.278, 8.736], [9.998, 8.421, 9.664], [7.29, 1.419, 13.129], [9.619, 8.668, 8.104], [2.504, 10.096, 6.672], [2.319, 4.42, 5.416], [2.261, 8.677, 5.87], [0.765, 8.012, 5.81], [6.889, 6.998, 9.747], [1.303, 0.606, 6.299], [10.314, 9.224, 5.199], [0.56, 10.427, 11.013], [5.412, 8.695, 6.093], [7.575, 3.194, 5.34], [3.95, 9.274, 14.429], [4.144, 1.03, 10.168], [7.607, 6.259, 12.048], [9.95, 7.922, 13.848], [7.168, 2.83, 13.855], [10.061, 4.216, 9.694], [4.936, 7.294, 6.835], [8.07, 5.67, 13.476], [3.619, 7.506, 11.847], [6.409, 2.52, 7.642], [6.594, 1.3, 8.703], [6.242, 6.45, 7.282], [5.252, 7.48, 11.584], [8.523, 5.543, 8.262], [1.738, 4.253, 14.745], [10.264, 0.127, 6.083], [8.051, 1.127, 9.269], [0.03, 8.105, 12.285], [3.49, 1.902, 9.011], [8.674, 8.795, 14.239], [3.766, 1.299, 11.67], [9.132, 2.937, 5.746], [0.816, 5.0, 5.67], [6.099, 10.469, 7.893], [2.817, 7.943, 10.434], [6.217, 2.586, 6.017], [9.75, 4.507, 8.136], [8.53, 9.59, 11.446], [9.269, 3.171, 7.351], [0.504, 5.069, 7.268], [4.152, 6.164, 5.959], [0.719, 6.55, 5.106], [4.354, 9.887, 9.934], [3.755, 4.588, 6.189], [7.04, 6.12, 14.612], [2.544, 9.824, 8.264], [3.454, 4.271, 7.753], [0.655, 3.378, 15.644], [7.463, 6.754, 8.275], [8.218, 4.027, 13.399], [5.577, 4.879, 11.008], [3.888, 0.28, 6.269], [4.923, 3.544, 5.691], [3.418, 8.782, 9.167], [9.679, 10.195, 7.546], [3.774, 8.246, 15.733], [2.512, 3.151, 21.716], [10.286, 3.143, 21.911], [3.916, 8.392, 22.206], [2.544, 1.394, 23.667], [7.796, 1.394, 23.668], [9.315, 2.89, 16.197], [9.572, 6.283, 13.715], [10.28, 6.639, 21.915], [7.79, 4.893, 23.682], [5.673, 3.448, 13.944], [8.627, 4.974, 19.958], [5.435, 4.782, 16.636], [3.363, 6.741, 17.878], [9.163, 4.89, 22.207], [2.54, 4.891, 23.677], [0.105, 1.388, 23.726], [1.878, 9.275, 17.525], [2.503, 6.637, 21.719], [4.248, 10.199, 18.198], [7.753, 6.637, 21.721], [7.004, 6.149, 16.558], [7.762, 3.153, 21.721], [10.286, 10.137, 21.908], [3.74, 8.27, 19.953], [8.888, 8.428, 20.1], [1.253, 3.142, 23.299], [7.792, 8.39, 23.672], [0.77, 6.656, 17.848], [5.351, 8.397, 23.736], [1.909, 7.472, 16.314], [9.851, 5.322, 18.21], [5.047, 1.724, 16.395], [3.864, 1.56, 20.122], [3.916, 4.894, 22.206], [6.504, 3.145, 23.303], [5.032, 10.142, 21.915], [7.548, 2.494, 15.419], [1.546, 1.294, 18.966], [5.872, 6.286, 18.629], [6.42, 8.744, 19.402], [3.663, 4.93, 20.037], [6.977, 1.002, 18.546], [0.101, 8.391, 23.731], [7.428, 6.972, 19.707], [5.356, 1.394, 23.729], [9.168, 8.388, 22.204], [5.349, 4.893, 23.735], [7.879, 10.095, 19.719], [3.922, 1.395, 22.203], [2.54, 8.39, 23.674], [6.5, 6.642, 23.307], [5.037, 3.146, 21.914], [7.916, 2.979, 19.562], [5.029, 6.645, 21.92], [2.33, 9.851, 19.418], [2.51, 10.141, 21.718], [4.79, 8.239, 17.974], [2.155, 6.637, 19.544], [3.54, 3.214, 18.035], [1.252, 10.138, 23.299], [1.045, 4.687, 19.444], [7.762, 10.141, 21.719], [2.309, 3.04, 19.609], [0.098, 4.889, 23.733], [9.173, 1.39, 22.201], [6.502, 10.142, 23.301], [8.923, 1.317, 20.163], [8.768, 4.959, 16.481], [1.248, 6.637, 23.303], [1.209, 8.335, 19.963], [5.007, 1.59, 18.351], [8.438, 6.797, 18.05], [6.069, 3.398, 19.015], [1.347, 4.186, 13.179], [1.761, 0.97, 16.296], [2.359, 4.003, 10.182], [4.744, 4.744, 18.462], [3.841, 3.688, 12.187], [9.706, 0.977, 16.245], [5.512, 9.662, 14.192], [6.395, 8.095, 16.723], [0.63, 8.125, 14.932], [10.272, 1.674, 9.632], [7.421, 10.303, 15.534], [9.353, 3.196, 18.182], [4.815, 3.353, 15.603], [6.38, 10.04, 11.854], [1.944, 5.692, 15.405], [0.742, 5.63, 11.327], [2.99, 10.509, 14.686], [3.118, 3.364, 14.884]]}, "run_times": ["melt and quench of 2 cells with the learned potential PET-MAD, 64 runs (164 atoms): 3,773 to 7,438 s each on 4 vCPUs (AMD EPYC).", "r²SCAN relaxation, 128 runs (164 atoms): 340 to 8,489 s each on 16 vCPUs (AMD EPYC, Intel Xeon).", "HSE06 single point, 4 runs (164 atoms): 819 to 1,460 s each on 16 vCPUs (AMD EPYC)."]}